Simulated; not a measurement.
{"formula": "LaYO3", "space_group": "Pnma", "property": "point defect", "of": {"defect": "interstitial Y"}, "method": {"name": "r²SCAN supercell at one k-point, searched from several starting structures in PBEsol, corrected for its size, and set against HSE06's band edges", "program": "VASP 6.6.1, with our DFT code for the band edges and the permittivity, and pydefect 0.10.1 for the correction", "known_error": "This sort of defect wasn't checked systematically, but donors' levels deeper than 0.1 eV were 0.4 eV from measured ones on average, and anion vacancies' 0.6 eV; formation energies were 0.5 eV off for Schottky and Frenkel pairs, nearly all in halides, and a like calculation of neutral oxygen vacancies was 0.8 eV off."}, "notes": ["Charges from +3 to −3 were calculated, in a supercell of 80 atoms whose images lie 11.8 Å apart. There, at one mean-value k-point, away from Γ, VASP relaxed 40 defect structures with PBEsol, and then, with r²SCAN, the best at each charge that the defect held. A relaxation stops, often at its first step in the second functional, once it is predicted to gain under 4 meV more in the first or 8 meV in the second, and that gain is counted. One that runs out of steps may have up to 50 meV left. The size correction (after Kumagai and Oba) uses a static permittivity of 29 to 58 by axis.", "Each charge's spin was chosen at a k-point that splits degenerate levels, and in PBEsol unless another came close there, so a higher one may be the true one. Only its likeliest places were calculated, so a lower one may have been missed. Only the nearest neighbours are listed, so longer bonds may be left out.", "The remaining notes are on the crystal's structure and ground state.", "The gap in r²SCAN is typically 20 to 30% too narrow, by our tests."], "caution": "Some of these results are doubtful; see the notes after them.", "values": {"stable_charges": null, "transition_levels": null, "formation_energy_with_fermi_level_at_valence_band_top_eV": null, "formation_energy_with_fermi_level_in_mid_gap_eV": null}, "structure": {"cell": {"a": 6.089, "b": 8.526, "c": 5.884}, "sites": [["La", "4c", 0.049, 0.25, 0.4843], ["Y", "4a", 0, 0, 0], ["O", "4c", 0.4405, 0.25, 0.6296], ["O", "8d", 0.1937, 0.569, 0.692]], "relaxed_in": "r²SCAN", "starting_structure": "a calculated one from the Materials Project"}, "ground_state": {"method": "r²SCAN", "program": "our DFT code", "energy_above_hull_meV_per_atom": 16, "magnetic_order": "none"}, "notes_on_the_results": {"notes": ["The band edges are HSE06's, by our DFT code, 6.3 eV apart. Aligned by the mean electrostatic potential, HSE06's valence-band top lies 0.73 eV below r²SCAN's, and its conduction-band bottom 0.56 eV above r²SCAN's, whose gap is 5.02 eV with the supercell's settings. Unless it is said below, a deep level stays put while those edges move, so its depth changes by that edge's shift.", "The defect's levels aren't settled, since at a charge of −3 the whole cell rearranged. Started from the same rearrangement, the perfect supercell gains nothing that matters in PBEsol, so the rearrangement is the defect's own, and reaches too far for this cell.", "The study goes on without counting those runs of the defect, so none of the numbers below is settled. As the Fermi level rises through the gap, the defect's charge goes from +3 to +2, then +1, then 0, then −1, then −3. (+3/+2) lies 4.32 eV above the valence-band top and 1.99 eV below the conduction-band bottom. (+2/+1) lies 4.78 eV above the valence-band top and 1.53 eV below the conduction-band bottom. (+1/0) lies 4.81 eV above the valence-band top and 1.50 eV below the conduction-band bottom. (0/−1) lies 4.83 eV above the valence-band top and 1.48 eV below the conduction-band bottom. (−1/−3) lies 5.48 eV above the valence-band top and 0.83 eV below the conduction-band bottom. It takes more than one electron at once, but there the charge −2 lies 0.05 eV higher, so near that a negative U isn't shown.", "At a charge of +3, it has 5 O at 2.07 to 2.34 Å, and one Y atom has moved 1.0 Å away from it. At a charge of +2, with one unpaired electron and 67% of the atoms' spin on one La and one Y, it has 6 O at 2.15 to 2.57 Å, and one La atom has moved 0.9 Å away from it. At a charge of +1, it has 6 O at 2.17 to 2.50 Å, and one La atom has moved 1.0 Å away from it. At a charge of 0, with one unpaired electron and 72% of the atoms' spin on one La and one Y, it has 4 O at 2.24 to 2.28 Å and 1 La at 2.54 Å, and one La atom has moved 1.0 Å away from it. At a charge of −1, it has 4 O at 2.26 to 2.31 Å and 1 La at 2.50 Å, and one La atom has moved 1.0 Å away from it.", "Formation energy, not settled: 1.56 eV with the Fermi level in mid-gap (−7.90 eV at the valence-band top and 2.87 eV at the conduction-band bottom), under the conditions of growth that favour the defect most, with a chemical potential, counted from the element at 0 K, of −0.47 eV for Y, in equilibrium with elemental La, solid La₂O₃ from the Materials Project and solid Y₂O₃ from the Materials Project. Under the conditions that favour it least, it costs 7.56 eV more. Where the energy is below zero, the defect would form until it had moved the Fermi level. These energies put the crystal 16 meV per atom above its competing phases of other formulas, which is within the functional's error, so it is taken as level with them, which narrows the chemical potentials' range or fixes them.", "At a charge of +2 the defect can capture a hole from the valence-band top, which frees 4.32 eV. Its luminescence isn't settled, since its levels aren't, so these numbers are only for information. The atoms then move, by 15.5 amu^½ Å in mass-weighted distance, and give 0.85 eV to phonons, so the emission peaks at 3.47 eV. Of that relaxation, 0.32 eV is the correction for the cell's size, mostly for the ions' polarisation beyond it. The motion and its forces are only those within the cell. By the forces that set off that motion, the phonons' mean energy is 51 meV, and so the Huang–Rhys factor is 17. That makes the band 0.49 eV wide at half its height in the cold, and 0.56 eV at 300 K. The two states' parabolas cross 3.6 eV up, which is the classical barrier to capture without light. Any error in HSE06's gap passes into these energies.", "At a charge of +3 and −3 at least one starting structure didn't settle, or rearranged the whole cell, and is left out. Much of the conduction-band bottom lies on La, whose 4f levels r²SCAN misplaces, so the defect's levels are less sure than usual.", "These further numbers aren't settled. Another state at a charge of −3 isn't counted, since the whole cell rearranged. If it is counted, then by r²SCAN's own states, at +3, +2, +1, 0, −1, −2 and −3, the uncounted state at a charge of −3 misses being stable by 0.09 eV."]}, "run_times": {"this_property": ["Our DFT code, r²SCAN single point (20 atoms, 36 k-points): 6 s on 4 vCPUs (AMD EPYC 9R45).", "Our DFT code, HSE06 single point with band energies (20 atoms, 24 k-points, bands at 8 k-points): 1.9 min on 16 vCPUs (AMD EPYC).", "Our DFT code, r²SCAN single point with band energies (20 atoms, 64 k-points, bands at 4 k-points): 11 s on 4 vCPUs (AMD EPYC).", "Our DFT code, r²SCAN DFPT Γ-point phonons, permittivity and Born charges with their ground state (20 atoms, 36 k-points, further k-points of its own for the field's response): 5 s on one H100 GPU.", "pydefect, finite-size charge corrections, 48 runs: 2 to 3 s each on 4 vCPUs, summing to 1.8 min.", "Its runs, timed or not, include those on the perfect crystal, and any on an element, but not those behind its hull of competing phases."]}}